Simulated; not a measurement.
{"formula": "Pd7Pt5", "space_group": "Cm", "property": "relaxed structure and formation energy", "method": {"name": "r²SCAN", "program": "dft", "known_error": "On alloys and other crystals with few anions or none in our tests, it missed measured formation enthalpies by 0.05 eV per atom and volumes by 1.5% on average. Its competing phases and elements may have used any of our builds. Put on one zero, their energies agreed within 0.13 meV per atom in nine of ten, but about one magnetic run in fifty ended in another state."}, "notes": ["A learned potential took the relaxation's first steps, and DFT finished it. No distortion of lower symmetry was looked for, except any that an order of spins or orbitals brings, so the crystal may be unstable against one.", "The values with spin–orbit coupling rest on a further run, with no atom moved and the spins started along c. All the others leave it out.", "The hull is built from a list of measured and predicted phases of these elements, in the same method. Most of those were relaxed by a learned potential and then loosely by DFT, which in a few left the potential's cell as it was.", "In our tests the cohesive energies of 22 transition metals missed by 0.4 eV per atom on average, and a compound carries its elements' errors in proportion.", "The states at the Fermi level are averaged over about 0.1 eV.", "A label such as Pd1 counts that element's sites, in the structure's order.", "The formation energy is relative to fcc Pd (ferromagnetic in r²SCAN, unlike the real metal; the moments lower that metal by about 10 meV per Pd atom) and fcc Pt.", "Our list of phases has no other structure of this formula, so none was compared."], "caution": "Some of these results are doubtful; see the notes after them.", "structure": {"cell": {"a": 11.791, "b": 3.915, "c": 8.766, "beta": 116.65}, "sites": [["Pd", "2a", 0, 0, 0], ["Pd", "2a", 0.0828, 0, 0.7505], ["Pd", "2a", 0.1663, 0, 0.5013], ["Pd", "2a", 0.2498, 0, 0.2514], ["Pd", "2a", 0.4166, 0, 0.75], ["Pd", "2a", 0.5, 0, 0.5003], ["Pd", "2a", 0.8321, 0, 0.5006], ["Pt", "2a", 0.3332, 0, 0.0002], ["Pt", "2a", 0.5829, 0, 0.2501], ["Pt", "2a", 0.6665, 0, 0.0011], ["Pt", "2a", 0.7495, 0, 0.7513], ["Pt", "2a", 0.9162, 0, 0.2502]], "relaxed_in": "r²SCAN", "before_relaxation": {"source": "a calculated one from the Alexandria database", "space_group": "Cm", "cell": {"a": 11.854, "b": 3.967, "c": 8.829, "beta": 116.64}, "sites": [["Pd", "2a", 0, 0, 0], ["Pd", "2a", 0.0827, 0, 0.75], ["Pd", "2a", 0.1664, 0, 0.5014], ["Pd", "2a", 0.2498, 0, 0.2509], ["Pd", "2a", 0.4166, 0, 0.7498], ["Pd", "2a", 0.5, 0, 0.4994], ["Pd", "2a", 0.832, 0, 0.5004], ["Pt", "2a", 0.3333, 0, 0], ["Pt", "2a", 0.5833, 0, 0.2503], ["Pt", "2a", 0.6664, 0, 0.0005], ["Pt", "2a", 0.7495, 0, 0.7514], ["Pt", "2a", 0.9161, 0, 0.2498]]}}, "values": {"formation_energy_eV_per_atom": -0.021, "energy_above_hull_meV_per_atom": 15, "cohesive_energy_eV_per_atom": 4.78, "band_gap_eV": 0.0, "states_at_fermi_level_per_eV_per_atom": 1.48, "unenhanced_sommerfeld_coefficient_mJ_per_K2_per_mol_of_atoms": 3.49, "density_g_per_cm3": 15.8, "volume_Å3_per_atom": 15.07, "magnetic_order": "ferromagnetic", "kind_of_order_is_decided_in_this_method": true, "net_moment_μB_per_formula_unit": 4.22, "formation_energy_with_spin_orbit_eV_per_atom": -0.028, "band_gap_with_spin_orbit_eV": 0.0, "dimensions_of_bonding": 3, "is_polar": true, "nearest_neighbours_Å": {"Pd–Pd": 2.76, "Pt–Pt": 2.76, "Pd–Pt": 2.77}, "neighbours": {"Pd1": "4 Pd (3 at 2.77 and 1 at 2.78 Å) and 8 Pt (5 at 2.77 and 3 at 2.78 Å) [cuboctahedron]", "Pd2 and Pd3": "7 Pd at 2.77 to 2.78 Å and 5 Pt at 2.77 to 2.78 Å [cuboctahedron]", "Pd4": "5 Pd (2 at 2.76, 1 at 2.77 and 2 at 2.78 Å) and 7 Pt (6 at 2.77 and 1 at 2.79 Å) [cuboctahedron]", "Pd5 and Pd6": "8 Pd at 2.77 to 2.79 Å and 4 Pt at 2.77 to 2.78 Å [cuboctahedron]", "Pd7": "9 Pd at 2.76 to 2.79 Å and 3 Pt (1 at 2.77 and 2 at 2.78 Å) [cuboctahedron]", "Pt1": "7 Pt (2 at 2.76, 3 at 2.77 and 2 at 2.78 Å) and 5 Pd (4 at 2.78 and 1 at 2.79 Å) [cuboctahedron]", "Pt2": "8 Pd (6 at 2.77 and 2 at 2.78 Å) and 4 Pt at 2.77 Å [cuboctahedron]", "Pt3 and Pt5": "5 Pt at 2.77 to 2.78 Å and 7 Pd at 2.77 to 2.78 Å [cuboctahedron]", "Pt4": "3 Pt (2 at 2.76 and 1 at 2.77 Å) and 9 Pd (6 at 2.77 and 3 at 2.78 Å) [cuboctahedron]"}, "lowest_mixture_of_other_formulas": [{"formula": "Pd5Pt3", "space_group": "R-3m", "share_of_atoms": 0.667, "formation_energy_eV_per_atom": -0.035, "structure_is_from": "Alexandria"}, {"formula": "PdPt", "space_group": "R-3m", "share_of_atoms": 0.333, "formation_energy_eV_per_atom": -0.04, "structure_is_from": "the Materials Project"}], "energy_above_that_mixture_meV_per_atom": 15}, "notes_on_the_results": {"notes": ["The relaxed crystal is itself among the listed phases, one from Alexandria.", "DFT often gives a metal weak moments that the real one lacks, so this one's may not be real.", "Its states at the Fermi level have no value with spin–orbit coupling, since the ground state and the further runs with it and without it don't all have the same net moment, which may or may not be the coupling's doing.", "The moments vanish in a run with spin–orbit coupling, so the magnetic order that is given may exist only without it."]}, "run_times": {"relaxation_and_ground_state": ["The learned potential PET-MAD, first guess at the structure, which DFT may not use (12 atoms): 16 s on 4 vCPUs (AMD EPYC).", "r²SCAN single point, 10 runs (12 atoms): from 20 s (200 k-points, light settings) to 5.2 min (525 k-points) on 4 vCPUs, summing to 13 min.", "r²SCAN single point, 6 runs (12 atoms, spin-polarised): from 11 s (200 k-points, light settings) to 48 s (525 k-points) on 16 vCPUs, summing to 2.1 min.", "r²SCAN relaxation (12 atoms, 240 k-points, spin-polarised, 5 steps): 56 s on 16 vCPUs (AMD EPYC).", "r²SCAN relaxation, 2 runs (12 atoms, 4 steps): 77 s (240 k-points) and 1.7 min (525 k-points) on 4 vCPUs.", "r²SCAN single point with band energies (12 atoms, 525 k-points, bands at 314 k-points, spin-polarised): 6.2 min on 4 vCPUs (Intel Xeon 6975P-C).", "r²SCAN single point with density of states (12 atoms, 108 k-points, 864-point k-mesh for the density of states, spin-polarised): 6 s on one H100 GPU.", "r²SCAN+SOC single point with density of states, 2 runs (12 atoms, 108 k-points, 864-point k-mesh for the density of states): 10 s each on one H100 GPU.", "r²SCAN+SOC single point with density of states (12 atoms, 108 k-points, 864-point k-mesh for the density of states): 6.3 min on one H100 GPU.", "Together these used 2.3 vCPU-hours and 6.8 min of an H100."]}}